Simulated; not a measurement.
{"formula": "Sr3Zn9In2", "space_group": "Immm", "property": "electric field gradients and quadrupole couplings", "method": {"name": "r²SCAN", "program": "dft", "known_error": "In our tests on 74 crystals, 83 quadrupole couplings of various elements lay typically 10% from the measured ones, and within 25% four times in five, though small ones can be far off."}, "notes": ["The gradients are for atoms at rest. Vzz is the tensor's principal value of largest size. A coupling is the size of eQVzz/h, for the isotope's tabulated quadrupole moment Q (Stone, IAEA, INDC(NDS)-0833, 2021). A site's number counts its element's sites in the structure's order.", "Spin–orbit coupling is left out, which can move the gradients at and beside In. In our tests it moved some heavy elements' by next to nothing, and Bi's in Bi₂Se₃ by over half."], "caution": "Some of these results are doubtful; see the notes after them.", "values": {"sites": {"Sr1": {"Vzz_1e21_V_per_m2": -3.96, "asymmetry": 0.3, "isotope": "87Sr", "quadrupole_coupling_size_MHz": 29.2, "highest_NQR_line_MHz": 4.83}, "Sr2": {"Vzz_1e21_V_per_m2": -2.61, "asymmetry": 0.32, "isotope": "87Sr", "quadrupole_coupling_size_MHz": 19.3, "highest_NQR_line_MHz": 3.19}, "Zn1": {"Vzz_1e21_V_per_m2": -2.05, "asymmetry": 0.25, "isotope": "67Zn", "quadrupole_coupling_size_MHz": 6.05, "highest_NQR_line_MHz": 1.79}, "Zn2": {"Vzz_1e21_V_per_m2": -1.84, "asymmetry": 1.0, "isotope": "67Zn", "quadrupole_coupling_size_MHz": 5.44, "highest_NQR_line_MHz": 1.44}, "Zn3": {"Vzz_1e21_V_per_m2": 2.17, "asymmetry": 0.54, "isotope": "67Zn", "quadrupole_coupling_size_MHz": 6.39, "highest_NQR_line_MHz": 1.82}, "In": {"Vzz_1e21_V_per_m2": -5.12, "asymmetry": 0.43, "Vzz_axis": "along c", "isotope": "115In", "quadrupole_coupling_size_MHz": 95.5, "highest_NQR_line_MHz": 15.7}}}, "structure": {"cell": {"a": 4.562, "b": 9.392, "c": 13.8}, "sites": [["Sr", "2a", 0, 0, 0], ["Sr", "4i", 0, 0, 0.2955], ["Zn", "2d", 0.5, 0, 0.5], ["Zn", "8l", 0, 0.2786, 0.1429], ["Zn", "8l", 0, 0.3607, 0.334], ["In", "4h", 0, 0.1956, 0.5]], "relaxed_in": "r²SCAN", "starting_structure": "a guess, made by putting other elements into a known structure and scaling its cell"}, "ground_state": {"method": "r²SCAN", "program": "dft", "energy_above_hull_meV_per_atom": 90, "magnetic_order": "none"}, "notes_on_the_results": {"notes": ["At In, a coarser mesh of k-points changes the gradient by 5%.", "By Löwdin's projections, In's p orbital along the axis of Vzz holds 1.07 electrons, and the two across it 0.98 each on average. These counts move charge from anions to cations, so they compare only between sites with like neighbours, and to about 0.03 electron. In our tests an imbalance of under 0.2 electron followed the gradient poorly.", "At Sr1, Sr2, Zn1, Zn2 and Zn3, a coarser mesh of k-points may change the gradient by up to a quarter, or by 0.04 × 10²¹ V/m² where it is small.", "Where the asymmetry is near 1, Vzz's sign and axis say little."]}, "run_times": {"this_property": ["r²SCAN single point with electric field gradients, 2 runs (14 atoms): 12 s (675 k-points) and 19 s (288 k-points) on 16 vCPUs.", "r²SCAN single point (14 atoms, 288 k-points): 12 s on 16 vCPUs (AMD EPYC).", "Together these used 11 vCPU-minutes."]}}